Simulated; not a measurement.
{"formula": "Ni2InGeO6", "space_group": "P1", "property": "Bader charges", "method": {"name": "r²SCAN+U (U = 2.4 eV on Ni), with Bader's analysis of the density", "program": "our DFT code", "known_error": "In our tests on over 100 crystals, our DFT code's and VASP's mean charges of an element differed by 0.01 e in the median, and by about 0.3 e at most, in perchlorates, where our DFT code's match a calculation with all the electrons."}, "notes": ["Sites are numbered by element in the order of the structure's list, and are given only where an element's atoms differ by 0.05 e or more.", "A Bader charge is not an oxidation state: in a salt it's usually smaller, and in an alloy it also counts how the atoms share the space.", "Our own script averages the atoms' charges, and gives any maximum of the density on a bond between two like atoms of a non-metal or metalloid to those atoms.", "The remaining notes are on the crystal's structure and ground state.", "In our tests on oxides of divalent Mn or Ni, the gap in r²SCAN with a U was mostly too narrow, by up to 1.8 eV.", "r²SCAN+U can choose the wrong magnetic order, or give one to a crystal that really has none."], "structure": {"cell": {"a": 4.993, "b": 5.043, "c": 5.401, "alpha": 62.63, "beta": 89.74, "gamma": 61.43}, "sites": [["Ni", "1a", 0, 0, 0], ["Ni", "1a", 0.4922, 0.0226, 0.4655], ["In", "1a", 0.2086, 0.5864, 0.6138], ["Ge", "1a", 0.6927, 0.6116, 0.0723], ["O", "1a", 0.0703, 0.1508, 0.253], ["O", "1a", 0.2958, 0.0766, 0.7996], ["O", "1a", 0.425, 0.506, 0.2722], ["O", "1a", 0.6251, 0.5116, 0.7882], ["O", "1a", 0.7895, 0.8068, 0.2593], ["O", "1a", 0.8809, 0.8331, 0.798]], "relaxed_in": "r²SCAN+U (U = 2.4 eV on Ni)", "starting_structure": "a calculated one from the Alexandria database"}, "values": {"mean_charges_e": {"Ni": 1.39, "In": 1.99, "Ge": 2.51, "O": -1.21}, "charges_of_unlike_sites_e": {"Ni1": 1.45, "Ni2": 1.34, "O1": -1.2, "O2": -1.2, "O3": -1.27, "O4": -1.25, "O5": -1.19, "O6": -1.18}, "mean_basin_volumes_Å3": {"Ni": 8.2, "In": 11.4, "Ge": 6.4, "O": 11.3}}, "ground_state": {"method": "r²SCAN+U", "program": "our DFT code", "energy_above_hull_meV_per_atom": 76, "magnetic_order": "antiferromagnetic"}, "run_times": {"this_property": ["Our DFT code, r²SCAN+U single point with Bader charges (20 atoms, 192 k-points, spin-polarised): 61 s on 16 vCPUs (AMD EPYC)."]}}